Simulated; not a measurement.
{"film": "amorphous SiO₂", "guest": "Ca", "charge": "+2", "method": "Plane-wave PAW DFT in our DFT code, at Γ, in fixed periodic cells with one added atom of the guest. Many starts were proposed by a learned potential, and r²SCAN found every structure here, with a cutoff of 330 eV, coarse grids and a held total spin. Energies are single points at those structures, with a free spin and the program's search for lower electronic states, in r²SCAN, r²SCAN+rVV10 and PBEsol at 570 eV, and in HSE06 and DD-PBE0 at 510 eV. (The cutoffs are smooth, and the program's warnings quote their upper ends, 10% higher.) Another method may prefer another site, spin or path than r²SCAN's. DD-PBE0 is PBE0 with 1/ε∞ of exact exchange, here 0.47. A full shell with a wide gap was tested for a magnetic state only in r²SCAN. There is no spin–orbit coupling, and no thermal or zero-point term. A cell's highest filled and lowest empty Kohn–Sham levels are given where they lie at the guest, shifted for its images, which can put them outside the gap.", "cells": "The film is modelled by 6 periodic cells, with no surface, which were chosen from 12 for a low energy, a wide gap and few dangling bonds. First the learned potential PET-MAD-S 1.6 quenched them from the melt at a median rate of about 80 K/ps, with springs to keep hot anions from pairing. r²SCAN, in an earlier build of our DFT code, then aged each by keeping whichever of over 100 local disturbances lowered it, and r²SCAN+rVV10 relaxed it to zero stress. This record uses 4 of them.", "check_against_measurements": "This film and charge haven't been checked. In the method's main check, which it missed, singly charged ions' barriers in SiO₂ and As₂Se₃ were about a quarter too low. Six looser comparisons were from 56% too low to 31% too high, and four disputed or doubtful measurements were missed by factors of 2 to 9.", "known_errors": "Cells' barriers scatter by a median 21% of their mean. A missed chain leaves a barrier too high, and a missed site too low. Searched twice as hard from another seed, 11 barriers under 2.8 eV moved by a mean of 7% (37% at worst). Higher ones are usually too high: 11 moved by a mean of 12% (39% at worst), mostly downwards. The RPA, at r²SCAN's structures, differed from 113 full shells' barriers by a mean of 4%, and VASP's r²SCAN from 14 barriers by 1%. In cells four times as large, 9 barriers at charge +1 moved by a mean of 1.4%, and 3 other saddles weren't found again. Real films have rarer and deeper traps, and other defects, than a few small cells do.", "film_alone": {"atoms_in_a_cell": {"O": 72, "Si": 36}, "density_g_per_cm3": 2.24, "r²SCAN_permittivity_at_Γ_as_a_median_of_three_cells": {"static": 3.82, "optical": 2.14}, "gap_at_Γ_eV": {"r²SCAN": 6.39, "r²SCAN+rVV10": 6.27, "PBEsol": 5.66, "HSE06": 7.5, "DD-PBE0": 10.58}}, "definitions": "A cell's barrier is the highest top on the lowest chain of hops found that takes the guest from its lowest site to a site at least 10 Å away, and counts from the lowest site. The search, in r²SCAN, pulled the guest from the low sites in many directions, ran elastic bands between some of them, converged the saddles that mattered, and relaxed to both sides of each. The other methods were run only at the first site and r²SCAN's one or two highest tops, so they can miss their own highest. It's that atom's own barrier, with no field and no other defect. The charge is the whole cell's, and the barrier has no correction for its images. The film's strain energy is that of its atoms as they stand, with the guest taken away, over the untouched film. Its lasting change compares the last site with the first, each emptied and relaxed. Two of the film's atoms count as bonded up to 0.33 Å over their covalent radii's sum, unless both are Si, Ge, B or P and they share two or more N, O or C neighbours. A bond is listed as broken or made only if their distance also changes by over 0.5 Å, and a metal's contacts with metals, Si or Ge aren't listed.", "this_charge's_mean_energy_over_the_stablest_at_mid-gap_eV": {"r²SCAN": 0.0, "HSE06": 0.0}, "mean_barrier_eV": {"r²SCAN": 1.02, "r²SCAN+rVV10": 1.06, "PBEsol": 0.98, "HSE06": 0.96, "DD-PBE0": 1.02}, "methods_spread_percent_of_r²SCAN's": 10, "methods_agree_on_the_cells'_order": true, "rates": {"about": "log₁₀ of the rate a second of such a move, from each method's mean barrier, with an assumed prefactor of 10¹³ a second, no field, and the film and the charge unchanged. An error of 0.2 eV is 1.5 powers of ten at 400 °C.", "100 °C": {"r²SCAN": -0.8, "r²SCAN+rVV10": -1.3, "PBEsol": -0.2, "HSE06": 0.0, "DD-PBE0": -0.8, "r²SCAN's_slowest_and_fastest_cells": [-5.3, 1.7]}, "400 °C": {"r²SCAN": 5.4, "r²SCAN+rVV10": 5.1, "PBEsol": 5.7, "HSE06": 5.8, "DD-PBE0": 5.4, "r²SCAN's_slowest_and_fastest_cells": [2.9, 6.8]}}, "by_cell": {"cell 1": {"search": "208 pulls and 25 bands met 39 sites and 20 converged saddles, in 6,501 force calls, until nothing was left to try.", "barrier_eV": {"r²SCAN": 0.84, "r²SCAN+rVV10": 0.86, "PBEsol": 0.8, "HSE06": 0.83, "DD-PBE0": 0.9}, "r²SCAN": {"lowest_site": {"film's_bonds_changed": "none", "neighbours_Å": "O 2.40, O 2.43, O 2.44, O 2.46, O 2.47", "guest's_Bader_charge_e": 1.71, "cell's_moment_μB": 0, "lowest_empty_level": {"over_the_film's_valence_edge_eV": 4.22, "share_on_the_guest": 0.38}, "film's_strain_energy_eV": 1.43, "atoms_within_3.6_Å_of_the_guest_xyz": "O -1.48 -1.70 -0.82; O 1.19 -0.35 2.09; O 0.47 1.57 -1.80; O 2.45 -0.22 -0.05; O -1.29 -0.32 2.08; O -3.10 -0.14 0.25; Si 2.73 -0.57 1.54; Si -0.05 -0.31 3.18; Si -2.92 -0.89 -1.17; O -2.37 0.11 -2.30; Si -0.07 3.04 -1.32; O 0.67 3.26 0.10; Si -2.94 -0.31 1.86; O -1.66 2.93 -0.99; Si 1.18 0.91 -3.19; Si -0.90 -3.16 -1.33; O 0.32 -3.54 -0.34; O 2.46 0.13 -2.59"}, "highest_top": {"distance_from_the_lowest_site_Å": 6.4, "film's_bonds_changed_since_then": "none", "neighbours_Å": "O 2.29, O 2.41, O 2.47, O 2.54", "guest's_Bader_charge_e": 1.73, "cell's_moment_μB": 0, "lowest_empty_level": {"over_the_film's_valence_edge_eV": 3.72, "share_on_the_guest": 0.53}, "film's_strain_energy_eV": 1.47, "atoms_within_3.6_Å_of_the_guest_xyz": "O 0.54 0.49 -2.17; O -0.63 -1.72 1.57; O -0.18 -1.83 -1.65; O -1.36 0.66 2.04; Si -2.01 -0.88 1.94; O -2.90 -0.93 0.57; Si 0.46 -1.00 -2.94; O -2.37 2.26 0.39; Si -1.65 2.30 1.81; O -0.22 2.98 1.55; Si 0.11 -3.23 1.49"}, "hops": [{"top_eV": 0.81, "neighbours_at_the_top_Å": "O 2.27, O 2.30, O 2.52", "next_site_eV": 0.6, "neighbours_there_Å": "O 2.31, O 2.32, O 2.47, O 2.52", "guest_moves_Å": 4.6, "film's_largest_move_Å": 0.3}, {"top_eV": 0.82, "neighbours_at_the_top_Å": "O 2.25, O 2.26, O 2.72, O 2.77", "next_site_eV": 0.54, "neighbours_there_Å": "O 2.31, O 2.35, O 2.43, O 2.81, O 2.86", "guest_moves_Å": 3.4, "film's_largest_move_Å": 0.4, "lesser_sites_passed": 1}, {"top_eV": 0.72, "neighbours_at_the_top_Å": "O 2.33, O 2.35, O 2.52, O 2.76", "next_site_eV": 0.5, "neighbours_there_Å": "O 2.33, O 2.41, O 2.41, O 2.50, O 2.51, O 2.77", "guest_moves_Å": 2.0, "film's_largest_move_Å": 0.3}, {"top_eV": 0.84, "neighbours_at_the_top_Å": "O 2.29, O 2.41, O 2.47, O 2.54", "next_site_eV": 0.25, "neighbours_there_Å": "O 2.40, O 2.47, O 2.50, O 2.64, O 2.69", "guest_moves_Å": 6.2, "film's_largest_move_Å": 0.7, "lesser_sites_passed": 5}, {"top_eV": 0.82, "neighbours_at_the_top_Å": "O 2.25, O 2.37, O 2.54, O 2.60, O 2.63", "next_site_eV": 0.11, "neighbours_there_Å": "O 2.35, O 2.42, O 2.42, O 2.49, O 2.68, O 2.75, O 2.90", "guest_moves_Å": 3.9, "film's_largest_move_Å": 0.9}, {"top_eV": 0.78, "neighbours_at_the_top_Å": "O 2.32, O 2.39, O 2.41, O 2.46, O 2.69, O 2.80", "next_site_eV": 0.16, "neighbours_there_Å": "O 2.44, O 2.45, O 2.54, O 2.57, O 2.58, O 2.90", "guest_moves_Å": 5.7, "film's_largest_move_Å": 0.7, "lesser_sites_passed": 1}], "film's_bonds_changed_at_the_end": "none", "lasting_change_in_the_film_eV": 0.0}}, "cell 2": {"search": "185 pulls and 13 bands met 33 sites and 17 converged saddles, in 5,281 force calls, of which the last 3,593 gained little or nothing.", "barrier_eV": {"r²SCAN": 1.07, "r²SCAN+rVV10": 1.12, "PBEsol": 1.04, "HSE06": 0.99, "DD-PBE0": 1.08}, "r²SCAN": {"lowest_site": {"film's_bonds_changed": "none", "neighbours_Å": "O 2.43, O 2.44, O 2.44, O 2.50, O 2.54, O 2.69, O 2.96", "guest's_Bader_charge_e": 1.7, "cell's_moment_μB": 0, "film's_strain_energy_eV": 1.39, "atoms_within_3.6_Å_of_the_guest_xyz": "O 0.37 -2.19 -0.99; O 0.61 1.16 -2.06; O 0.33 1.97 1.41; O -2.14 -1.16 0.60; O 2.45 0.13 -0.67; O -1.10 -0.67 -2.36; O -0.24 -2.03 2.13; Si -1.72 -1.39 2.20; O 1.53 0.07 2.73; Si 2.26 1.23 -1.87; Si -0.90 -2.27 -2.06; Si -0.26 0.40 -3.26; O -1.67 0.07 2.92; Si 1.50 1.68 2.55"}, "highest_top": {"distance_from_the_lowest_site_Å": 10.3, "film's_bonds_changed_since_then": "none", "neighbours_Å": "O 2.37, O 2.41, O 2.43, O 2.48", "guest's_Bader_charge_e": 1.74, "cell's_moment_μB": 0, "lowest_empty_level": {"over_the_film's_valence_edge_eV": 3.62, "share_on_the_guest": 0.58}, "film's_strain_energy_eV": 1.38, "atoms_within_3.6_Å_of_the_guest_xyz": "O -2.13 0.92 -0.51; O 1.25 -1.85 -0.92; O 2.42 0.10 0.22; O -0.11 2.37 -0.72; Si 2.49 -1.57 0.17; Si -1.65 2.47 -0.16; O 1.84 -1.98 1.59; O -1.57 2.51 1.43; O 1.38 0.02 3.19; O 2.38 2.24 -1.22"}, "hops": [{"top_eV": 1.03, "neighbours_at_the_top_Å": "O 2.30, O 2.34, O 2.36, O 2.52, O 2.55", "next_site_eV": 0.01, "neighbours_there_Å": "O 2.53, O 2.54, O 2.56, O 2.57, O 2.60, O 2.63, O 2.77", "guest_moves_Å": 5.4, "film's_largest_move_Å": 0.7, "lesser_sites_passed": 2}, {"top_eV": 0.91, "neighbours_at_the_top_Å": "O 2.21, O 2.26, O 2.33, O 2.36, O 2.36", "next_site_eV": 0.43, "neighbours_there_Å": "O 2.36, O 2.44, O 2.55, O 2.56, O 2.72, O 2.72, O 2.91", "guest_moves_Å": 4.8, "film's_largest_move_Å": 0.5, "lesser_sites_passed": 1}, {"top_eV": 1.07, "neighbours_at_the_top_Å": "O 2.37, O 2.41, O 2.43, O 2.48", "next_site_eV": 0.72, "neighbours_there_Å": "O 2.41, O 2.42, O 2.43, O 2.45, O 2.49, O 2.95", "guest_moves_Å": 5.5, "film's_largest_move_Å": 0.6, "lesser_sites_passed": 2}], "film's_bonds_changed_at_the_end": "none", "lasting_change_in_the_film_eV": 0.0}}, "cell 3": {"search": "209 pulls and 14 bands met 39 sites and 15 converged saddles, in 4,237 force calls, of which the last 3,684 gained little or nothing.", "barrier_eV": {"r²SCAN": 0.83, "r²SCAN+rVV10": 0.85, "PBEsol": 0.79, "HSE06": 0.79, "DD-PBE0": 0.79}, "r²SCAN": {"lowest_site": {"film's_bonds_changed": "none", "neighbours_Å": "O 2.35, O 2.37, O 2.40, O 2.69, O 2.73, O 2.77", "guest's_Bader_charge_e": 1.72, "cell's_moment_μB": 0, "film's_strain_energy_eV": 1.4, "atoms_within_3.6_Å_of_the_guest_xyz": "O -0.75 -2.12 -0.67; O -1.98 0.73 -1.08; O -0.70 1.01 2.06; O 0.04 2.68 0.19; O 0.00 -1.34 2.37; O -0.02 0.80 -2.65; O -2.92 -1.22 0.21; Si -1.45 1.56 -2.41; Si -0.54 2.64 1.76; O 1.49 -2.19 -1.94; Si -0.49 -0.10 3.31; Si -2.12 -2.64 0.14; Si -3.20 -0.39 -1.19; Si 0.01 -2.85 -1.93"}, "highest_top": {"distance_from_the_lowest_site_Å": 6.9, "film's_bonds_changed_since_then": "none", "neighbours_Å": "O 2.36, O 2.39, O 2.43, O 2.46", "guest's_Bader_charge_e": 1.72, "cell's_moment_μB": 0, "lowest_empty_level": {"over_the_film's_valence_edge_eV": 3.72, "share_on_the_guest": 0.54}, "film's_strain_energy_eV": 1.49, "atoms_within_3.6_Å_of_the_guest_xyz": "O 1.55 0.48 1.70; O -1.41 -1.69 -0.92; O -1.98 0.69 -1.23; O -0.66 1.64 1.72; Si -1.82 -0.65 -2.18; Si 0.94 2.00 1.96; O -0.52 -0.27 -3.03; O -0.31 2.65 -1.66; O 2.90 -1.43 0.82; O 1.55 2.89 0.74; Si -1.90 2.31 -1.59; Si 2.61 -0.69 2.22"}, "hops": [{"top_eV": 0.28, "neighbours_at_the_top_Å": "O 2.32, O 2.50, O 2.54, O 2.81, O 2.97", "next_site_eV": 0.19, "neighbours_there_Å": "O 2.38, O 2.40, O 2.44, O 2.50, O 2.58", "guest_moves_Å": 1.5, "film's_largest_move_Å": 0.2}, {"top_eV": 0.62, "neighbours_at_the_top_Å": "O 2.29, O 2.29, O 2.79, O 2.92", "next_site_eV": 0.54, "neighbours_there_Å": "O 2.33, O 2.38, O 2.51, O 2.57, O 2.61", "guest_moves_Å": 1.7, "film's_largest_move_Å": 0.2}, {"top_eV": 0.77, "neighbours_at_the_top_Å": "O 2.39, O 2.41, O 2.47, O 2.47", "next_site_eV": 0.16, "neighbours_there_Å": "O 2.39, O 2.49, O 2.55, O 2.64, O 2.92, O 2.94", "guest_moves_Å": 4.6, "film's_largest_move_Å": 0.5, "lesser_sites_passed": 3}, {"top_eV": 0.67, "neighbours_at_the_top_Å": "O 2.46, O 2.56, O 2.68, O 2.82, O 2.90", "next_site_eV": 0.34, "neighbours_there_Å": "O 2.36, O 2.37, O 2.40, O 2.51", "guest_moves_Å": 3.9, "film's_largest_move_Å": 0.5, "lesser_sites_passed": 1}, {"top_eV": 0.83, "neighbours_at_the_top_Å": "O 2.36, O 2.39, O 2.43, O 2.46", "next_site_eV": 0.64, "neighbours_there_Å": "O 2.40, O 2.44, O 2.48, O 2.59, O 2.62, O 2.66", "guest_moves_Å": 6.3, "film's_largest_move_Å": 0.4, "lesser_sites_passed": 4}, {"top_eV": 0.74, "neighbours_at_the_top_Å": "O 2.33, O 2.37, O 2.42, O 2.45, O 3.01", "next_site_eV": 0.23, "neighbours_there_Å": "O 2.44, O 2.50, O 2.50, O 2.54, O 2.56", "guest_moves_Å": 3.6, "film's_largest_move_Å": 0.3}], "film's_bonds_changed_at_the_end": "none", "lasting_change_in_the_film_eV": 0.0}}, "cell 4": {"search": "346 pulls and 6 bands met 33 sites and 25 converged saddles, in 8,318 force calls, of which the last 3,655 gained little or nothing.", "barrier_eV": {"r²SCAN": 1.35, "r²SCAN+rVV10": 1.42, "PBEsol": 1.28, "HSE06": 1.24, "DD-PBE0": 1.31}, "r²SCAN": {"lowest_site": {"film's_bonds_changed": "none", "neighbours_Å": "O 2.44, O 2.62, O 2.66, O 2.70, O 2.72, O 2.76, O 2.79", "guest's_Bader_charge_e": 1.74, "cell's_moment_μB": 0, "film's_strain_energy_eV": 1.36, "atoms_within_3.6_Å_of_the_guest_xyz": "O -0.78 -1.08 2.04; O -2.18 -1.11 -0.93; O -1.39 0.96 -2.06; O -1.54 1.69 1.42; O 2.72 -0.02 0.18; O 0.89 2.40 1.05; O 1.15 1.35 -2.16; O 1.85 -2.17 1.25; Si -0.23 2.24 2.22; O 0.36 0.98 3.08; Si -0.27 2.07 -2.52; Si -2.59 -0.19 -2.24; O 0.26 -3.51 -0.38; Si -0.29 -0.43 3.51; Si 3.12 -1.12 1.37"}, "highest_top": {"distance_from_the_lowest_site_Å": 7.9, "film's_bonds_changed_since_then": "none", "neighbours_Å": "O 2.44, O 2.67, O 2.75, O 2.75, O 2.86, O 2.87", "guest's_Bader_charge_e": 1.77, "cell's_moment_μB": 0, "lowest_empty_level": {"over_the_film's_valence_edge_eV": 3.39, "share_on_the_guest": 0.75}, "film's_strain_energy_eV": 1.45, "atoms_within_3.6_Å_of_the_guest_xyz": "O -0.19 1.28 -2.06; O -2.46 -0.99 -0.27; O -2.20 0.81 1.43; O 1.70 2.10 -0.53; O 2.63 -1.12 0.03; O 1.96 0.02 -2.10; Si 1.44 1.57 -2.10; O -2.51 1.38 -1.13; Si -3.07 0.49 0.09; Si -1.79 1.26 -2.58"}, "hops": [{"top_eV": 0.76, "neighbours_at_the_top_Å": "O 2.34, O 2.45, O 2.53, O 2.80, O 2.83", "next_site_eV": 0.6, "neighbours_there_Å": "O 2.36, O 2.50, O 2.55, O 2.62, O 2.63", "guest_moves_Å": 5.1, "film's_largest_move_Å": 0.4, "lesser_sites_passed": 1}, {"top_eV": 0.77, "neighbours_at_the_top_Å": "O 2.33, O 2.37, O 2.48", "next_site_eV": 0.57, "neighbours_there_Å": "O 2.35, O 2.38, O 2.46, O 2.53, O 2.85", "guest_moves_Å": 2.2, "film's_largest_move_Å": 0.2}, {"top_eV": 1.21, "neighbours_at_the_top_Å": "O 2.40, O 2.42, O 2.74, O 2.98", "next_site_eV": 0.7, "neighbours_there_Å": "O 2.37, O 2.38, O 2.58, O 2.68, O 2.78", "guest_moves_Å": 4.2, "film's_largest_move_Å": 0.4}, {"top_eV": 1.23, "neighbours_at_the_top_Å": "O 2.40, O 2.41, O 2.55", "next_site_eV": 0.83, "neighbours_there_Å": "O 2.40, O 2.44, O 2.48, O 2.49, O 2.53", "guest_moves_Å": 2.8, "film's_largest_move_Å": 0.3}, {"top_eV": 1.35, "neighbours_at_the_top_Å": "O 2.44, O 2.67, O 2.75, O 2.75, O 2.86, O 2.87", "next_site_eV": 0.64, "neighbours_there_Å": "O 2.34, O 2.51, O 2.53, O 2.59, O 2.76, O 2.76", "guest_moves_Å": 4.5, "film's_largest_move_Å": 0.6}, {"top_eV": 0.88, "neighbours_at_the_top_Å": "O 2.24, O 2.27, O 2.41, O 2.44", "next_site_eV": 0.2, "neighbours_there_Å": "O 2.34, O 2.34, O 2.38, O 2.51, O 2.52, O 2.78, O 2.85", "guest_moves_Å": 2.9, "film's_largest_move_Å": 0.4}], "film's_bonds_changed_at_the_end": "none", "lasting_change_in_the_film_eV": 0.0}}}, "run_times": ["further relaxations at one charge, in r²SCAN at the searches' cutoff, in our DFT code, 4 runs (109 atoms): 589 to 938 s each on 8 vCPUs (AMD EPYC).", "a stretch of the search for hops, in r²SCAN at the searches' cutoff, in our DFT code, 10 runs (109 atoms): 2,225 to 7,600 s each on 8 vCPUs (AMD EPYC).", "single points in r²SCAN, with the search for lower states, in our DFT code, 11 runs (108 to 109 atoms): 135 to 377 s each on 8 vCPUs (AMD EPYC).", "single points in r²SCAN, then r²SCAN+rVV10, then PBEsol, with the search for lower states, in our DFT code, 12 runs (109 atoms): 68 to 121 s each on 8 vCPUs (AMD EPYC, Intel Xeon).", "single points in HSE06, then DD-PBE0, with the search for lower states, in our DFT code, 12 runs (109 atoms): 13 to 25 s each on one H200.", "relaxations of the film with the guest taken out, in r²SCAN at the searches' cutoff, in our DFT code, 4 runs (108 atoms): 164 to 173 s each on 4 vCPUs (AMD EPYC)."]}